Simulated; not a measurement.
{"formula": "BaPtSi", "space_group": "P2_13", "property": "electron–phonon coupling and superconductivity", "method": {"name": "Harmonic phonons and their coupling to the electrons by linear response in PBEsol, with spin–orbit coupling, and then the isotropic Eliashberg equations, with an assumed μ* of 0.13, the conventional value (arXiv:cond-mat/9604124), which we take at the phonons' root mean square energy", "program": "dft", "known_error": "In our tests on 11 heavy superconductors it gave 0.4 to 3.4 times the measured transition temperatures, and typically 0.8 times."}, "notes": ["The mesh of phonons stands for a supercell 11 Å wide. The electrons' smearing of 0.4 eV, with which the phonons were calculated, can hide a weak charge-density wave. For the sums over the Fermi surface, the phonons and their coupling were interpolated onto a much denser mesh.", "A transition temperature of zero means that none was found down to 0.1 K.", "It's in PBEsol since the DFT code's linear response in r²SCAN doesn't take spin–orbit coupling."], "caution": "Some of these results are doubtful; see the notes after them.", "structure": {"cell": {"a": 6.677}, "sites": [["Ba", "4a", 0.3634, 0.3634, 0.3634], ["Pt", "4a", 0.0944, 0.0944, 0.0944], ["Si", "4a", 0.6528, 0.6528, 0.6528]], "relaxed_in": "r²SCAN", "starting_structure": "a calculated one from the Materials Project"}, "values": {"electron_phonon_coupling_lambda": 0.19, "lambda_by_the_element_that_moves": {"Ba": 0.05, "Pt": 0.06, "Si": 0.08}, "three_lowest_branches_share_of_lambda_percent": 15, "most_strongly_coupled_share_of_the_zone_that_gives_half_of_lambda_percent": 40, "superconducting_temperature_K": 0.0, "superconducting_temperature_at_other_mu_star_K": {"0.10": 0, "0.16": 0}, "superconducting_temperature_anisotropic_K": 0.0, "sommerfeld_coefficient_with_phonon_enhancement_mJ_per_K2_per_mol_of_formula_units": 1.9, "states_of_both_spins_at_fermi_level_per_eV_per_atom": 0.23, "plasma_energy_eV": 2.2, "root_mean_square_fermi_speed_1e6_m_per_s": 0.44, "coupling_weighted_logarithmic_mean_phonon_energy_meV": 15, "coupling_weighted_root_mean_square_phonon_energy_meV": 22, "lambda_times_mean_square_phonon_energy_meV2": 96, "phonon_energy_below_which_half_of_lambda_lies_meV": 13, "highest_phonon_energy_meV": 46}, "ground_state": {"method": "r²SCAN", "program": "dft", "energy_above_hull_meV_per_atom": 0, "magnetic_order": "none"}, "notes_on_the_results": {"notes": ["The values aren't for the structure given, but for the one to which it relaxes again in PBEsol without spin–orbit coupling, where its volume is 2.7% smaller.", "With an eighth of the points on the mesh for the Fermi surface, λ comes out 7% lower. That is usually mostly the coarser mesh's own error, and no error bar. The full mesh's density of states is within 3% of the converged one. The phonons' own mesh wasn't refined. At q = (0.5, 0, 0) and q = (0.5, 0.5, 0.5) in the reciprocal axes of the cell that is given, where a distortion would double the primitive cell, the phonons are merely interpolated, so an instability there could be missed."]}, "run_times": {"this_property": ["PBEsol single point, 2 runs (12 atoms): 7 s (32 k-points) and 23 s (432 k-points) on 4 vCPUs (AMD EPYC).", "PBEsol relaxation (12 atoms, 128 k-points, 4 steps): 17 s on 4 vCPUs (AMD EPYC).", "PBEsol+SOC DFPT electron–phonon coupling with its ground state, Boltzmann resistivity and Eliashberg equations (12 atoms, 108 k-points, 4-point q-mesh, 2,048-point fine k- and q-mesh): 6.5 h on 60 vCPUs (Intel Xeon).", "Together these used 391 vCPU-hours."]}}